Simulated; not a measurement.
{"formula": "AgGa", "space_group": "Pmmn", "property": "optical response and colour of a metal", "method": {"name": "r²SCAN", "program": "dft", "known_error": "In our tests on 21 metals, its reflectance near 633 nm missed the measured one by 4 percentage points in the median, but by 19 to 28 in copper, TiN and AuAl₂, and in an earlier test by 38 in VN."}, "notes": ["The spectrum is that of independent particles, without local fields or spin–orbit coupling. The free electrons' damping isn't calculated, but taken as 0.1 eV. The transitions between bands are smeared by 0.1 eV, and their lifetimes, which would smooth peaks and dips, are left out.", "A reflectance is a flat surface's at normal incidence, and the colour is that of its mirror reflection in daylight. They and ε are means over polarisations. The film is free-standing and has that mean ε, and the sunlight is AM1.5G. The sphere is far smaller than the wavelength, and a value for a range is a mean over photon energy. The dip is the lowest clear local minimum from 390 to 750 nm, and its place is only rough.", "r²SCAN puts the filled d bands of Ag too high, so any transitions from them begin too low, in a true metal by some tenths of an eV.", "The lowest plasmon is taken as the first energy at which ε₁ rises through zero with an ε₂ under 2, or under 5 if that zero is sharp. The strongest peak of energy loss can lie far higher. Over 8 eV ε₁ often grazes zero, so the plasmon can be many eV wide, and another zero could have counted. Its energy hasn't been tested against measurement."], "caution": "The crystal's structure or ground state is in some doubt; see the notes after the results.", "values": {"unscreened_plasma_energy_of_free_electrons_eV": 7.35, "least_unscreened_plasma_energy_over_polarisations_eV": 6.83, "polarisation_of_plasmon_and_onset": "along a", "lowest_plasmon_eV": 10.97, "interband_onset_eV": null, "reflectance_percent": {"450 nm": 75, "550 nm": 74, "633 nm": 77, "650 nm": 78}, "permittivity_at_633_nm": {"ε1": -26, "ε2": 21}, "dip_in_reflectance": {"wavelength_nm": 490, "reflectance_percent": 73}, "interband_ε2": {"0.5 eV": 55, "0.75 eV": 60, "1 eV": 64, "1.25 eV": 58, "1.5 eV": 47, "2 eV": 20, "3 eV": 12, "5 eV": 3.3}, "plasmonic_quality_−ε1/ε2_at_633_nm": 1.2, "colour_CIELAB": {"L*": 89, "a*": 2, "b*": 0, "C*": 2}, "sunlight_absorbed_by_an_opaque_piece_percent": 22, "daylight_through_a_10_nm_film_percent": 18, "width_of_hyperbolic_range_eV": 0.0, "absorption_of_a_small_sphere_in_water_um2_per_um3": {"400 to 700 nm": 8.5, "700 to 1350 nm": 2.3}, "mean_interband_ε2_from_800_to_2500_nm": 58}, "structure": {"origin_choice": 2, "cell": {"a": 2.918, "b": 4.851, "c": 4.792}, "sites": [["Ag", "2a", 0.25, 0.25, 0.1017], ["Ga", "2b", 0.25, 0.75, 0.4019]], "relaxed_in": "r²SCAN", "starting_structure": "a calculated one from the Alexandria database"}, "ground_state": {"method": "r²SCAN", "program": "dft", "energy_above_hull_meV_per_atom": 34, "magnetic_order": "none"}, "notes_on_the_results": {"notes": ["The free electrons' plasma energy is 7.35 eV (7.8 along a, 7.4 along b and 6.8 along c). The plasmon is given for light polarised along a, where the crystal conducts best. With the transitions between bands, the lowest plasmon lies at 10.97 eV, where that polarisation's ε₁ rises through zero and ε₂, with the free electrons' part, is 1.2.", "Up to 8 eV, the mean ε₂ of the transitions between bands has a local peak of 64 at 1.0 eV. For light polarised along a, the ε₂ of the transitions between bands is already over 1 at 0.3 eV, the lowest energy that is looked at, so no onset is given. A clear window, in which it stays under 1 just above the plasmon, is looked for only where the plasmon lies under 5 eV.", "At 633 nm, by axis, ε is −37 + 22i along a, −33 + 22i along b and −7.9 + 20i along c. Depending on the polarisation, it reflects 85% along a, 84% along b and 62% along c, a contrast of 23 points.", "The absorption of a small sphere of it in water has no strong, clear peak between 0.5 and 5 eV, but rises to 179 μm² per μm³ by 5 eV. The sphere's plasmon needs ε₁ near −3.5 and a small ε₂.", "The remaining notes are on the crystal's structure and ground state.", "Another structure of this formula, one built by analogy with a form of AuGa, in space group Pnma, lies 6 meV per atom below the crystal."]}, "run_times": {"this_property": ["r²SCAN single point with independent-particle optics (4 atoms, 882 k-points, 441-point k-mesh for the optics, 55 bands, k·p interpolation between the k-points): 52 s on 4 vCPUs (Intel Xeon)."]}}